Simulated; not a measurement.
{"formula": "MnSiO3", "space_group": "P2_1/c", "property": "relaxed structure and ground state", "method": {"name": "PBE0", "program": "dft", "in_general": "The crystal is relaxed with density functional theory in a plane-wave PAW code, using PBE0, a hybrid functional with a quarter of exact exchange, with spin. DFT starts from a learned potential's guess (PET-MAD or PET-OMat) where that lies near the starting structure, and from the starting structure too where the guess goes far. A few collinear magnetic orders are tried wherever a moment survives, and the relaxation keeps the starting symmetry unless such an order lowers it. All this is at 0 K, for perfectly ordered crystals, without zero-point energy, spin–orbit coupling, a Hubbard U or long-range dispersion forces. Here r²SCAN relaxes each crystal first and searches its magnetic orders. PBE0 then relaxes it again on a coarser k-mesh, and its energy is corrected to the usual mesh by the change that r²SCAN shows between the two. In HSE06, where we tested it, that leaves an error of about 2 meV per atom in an insulator, and up to 20 in a metal. Where both functionals give a crystal no moments and a gap of over 0.15 eV, and r²SCAN shows that the coarser mesh displaces its structure, that is corrected in the same way."}, "values": {"volume_Å3_per_atom": 11.73, "density_g_per_cm3": 3.71, "formation_energy_eV_per_atom": -2.565, "band_gap_eV": 4.96, "least_direct_gap_eV": 4.96, "magnetic_order": "antiferromagnetic", "net_spin_moment_μB_per_formula_unit": 0.0, "largest_atomic_spin_moment_μB": 4.24}, "structure": {"cell": {"a": 9.553, "b": 9.335, "c": 5.373, "beta": 101.82}, "sites": [["Mn", "4e", 0.2502, 0.0009, 0.4991], ["Mn", "4e", 0.2499, 0.6444, 0.4991], ["Si", "4e", 0.0482, 0.1654, 0.778], ["Si", "4e", 0.452, 0.1653, 0.224], ["O", "4e", 0.1008, 0.233, 0.0636], ["O", "4e", 0.1254, 0.6618, 0.7838], ["O", "4e", 0.1258, 0.014, 0.7626], ["O", "4e", 0.3744, 0.662, 0.2146], ["O", "4e", 0.3749, 0.0133, 0.2357], ["O", "4e", 0.3987, 0.2643, 0.4409]], "relaxed_in": "PBE0", "starting_structure": "a measured one from the Crystallography Open Database", "before_relaxation": {"space_group": "P2_1/c", "cell": {"a": 9.627, "b": 9.179, "c": 5.298, "beta": 103.29}, "sites": [["Mn", "4e", 0.2465, 0.0181, 0.4757], ["Mn", "4e", 0.249, 0.6507, 0.4809], ["Si", "4e", 0.0498, 0.1646, 0.805], ["Si", "4e", 0.4569, 0.1615, 0.2431], ["O", "4e", 0.1017, 0.2106, 0.1166], ["O", "4e", 0.1226, 0.659, 0.768], ["O", "4e", 0.1294, 0.0185, 0.7544], ["O", "4e", 0.3709, 0.6587, 0.1921], ["O", "4e", 0.3794, 0.0058, 0.2156], ["O", "4e", 0.3976, 0.2367, 0.4846]]}}, "measured": ["Measured at an unlisted temperature: a = 9.627 Å, b = 9.179 Å, c = 5.298 Å and β = 103.29° (Tokonami et al., Mineralogical Journal 9, 424, 1979; COD 1544671). That crystal was made under high pressure. The relaxed volume is 2.9% larger. In the measured cell, the relaxed fractional coordinates put the farthest atom 0.35 Å from its measured place."], "notes_on_the_results": {"notes": ["Relaxed MnSiO₃: space group P2_1/c, which is within 0.1 Å of space group C2/c, 40 atoms in the primitive cell, 11.73 Å³ per atom, 3.71 g/cm³", "Neighbours: Mn1 has 6 O (4 at 2.03 to 2.12 and 2 at 2.89 to 2.92 Å) [2 more O at 3.29 to 3.33 Å]. Mn2 has 6 O (2 at 2.13, 2 at 2.14 and 2 at 2.34 Å) [MnO₆ octahedron, angles 79 to 99°]. Si1 and Si2 have 4 O at 1.61 to 1.65 Å [SiO₄ tetrahedron, angles 105 to 116°]. O1 and O6 have 2 Si at 1.64 to 1.65 Å (143° apart) and 1 Mn at 2.89 to 2.92 Å. O2 and O4 have 1 Si at 1.62 Å and 3 Mn at 2.12 to 2.34 Å. O3 and O5 have 1 Si at 1.61 Å and 2 Mn at 2.03 to 2.14 Å. The shortest Mn–Mn distance is 3.01 Å, Mn–Si 3.07 Å and Si–Si 3.12 Å.", "DFT ends in this structure both from the starting structure and from a learned potential's guess. Those two relaxations were in r²SCAN, from whose result PBE0 went on.", "Formation energy: −2.565 eV per atom, from antiferromagnetic δ-Mn (space group Im-3m, not its usual form), Si (space group Fd-3m) and O₂ molecules.", "Magnetism: antiferromagnetic, with no net moment. Spins are opposed in all of the Mn1–Mn2 pairs at 3.01 Å and in all at 3.33 Å. The moments within atomic spheres, whose radii are about 0.4 of each atom's shortest bond and so grow with it, are Mn1 ±4.09, Mn2 ±4.24 μB. r²SCAN searched the magnetic orders from 63 collinear starts, and its best with opposed spins was then relaxed in PBE0, as were parallel spins. In PBE0 it lies 23 meV per Mn below them. In r²SCAN itself, the best order with opposed spins lies 27 meV per Mn below parallel spins.", "r²SCAN had relaxed the crystal to 11.57 Å³ per atom.", "Band gap (PBE0): 4.96 eV, direct, at Γ. On this structure r²SCAN's gap is 2.65 eV, and direct."]}, "run_times": {"this_calculation": ["The learned potential PET-OMat, first guess at the structure, which DFT may not use (40 atoms): 13 s on 4 vCPUs (Intel Xeon).", "r²SCAN single point, 22 runs (spin-polarised): from 17 s (40 atoms, 12 k-points) to 5.0 min (40 atoms, 84 k-points) on 4 vCPUs, summing to 23 min.", "r²SCAN single point, 49 runs (spin-polarised): from 6 s (40 atoms, 16 k-points, light settings) to 59 s (40 atoms, 84 k-points) on 16 vCPUs, summing to 13 min.", "r²SCAN single point, 3 runs (spin-polarised, light settings): from 3 s (80 atoms, 8 k-points) to 4 s (40 atoms, 54 k-points) on one H100 GPU, summing to 11 s.", "r²SCAN relaxation, 8 runs (40 atoms, spin-polarised): from 12 s (16 k-points, 5 steps) to 3.2 min (24 k-points, 17 steps) on 16 vCPUs, summing to 9.7 min.", "r²SCAN relaxation (40 atoms, 20 k-points, spin-polarised, 2 steps): 4 s on one H100 GPU.", "r²SCAN relaxation (40 atoms, 20 k-points, spin-polarised, 2 steps): 52 s on 4 vCPUs (Intel Xeon Platinum 8375C).", "PBE0 single point, 3 runs (40 atoms, spin-polarised): from 71 s (20 k-points) to 1.9 min (12 k-points) on 16 vCPUs (AMD EPYC), summing to 4.3 min.", "PBEsol+U single point, 2 runs (40 atoms, 6 k-points, spin-polarised): 10 to 16 s each on 4 vCPUs.", "PBE0 single point, 2 runs (40 atoms, 12 k-points, spin-polarised): 7.3 to 7.4 min each on 16 vCPUs.", "PBE0 relaxation, 2 runs (40 atoms, 12 k-points, spin-polarised): 3.9 min (7 steps) and 8.1 min (6 steps) on 16 vCPUs.", "r²SCAN single point with band energies, 2 runs (40 atoms, 84 k-points, spin-polarised): 50 s (bands at 5 k-points) and 2.2 min (bands at 80 k-points) on 16 vCPUs.", "Together these used 17 vCPU-hours and 15 s of an H100."]}}